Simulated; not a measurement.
{"formula": "Sr2CoO4", "space_group": "I4/mmm", "property": "magnetic ground state among collinear orders", "method": {"name": "r²SCAN+U (U = 2.3 eV on Co)", "program": "dft", "known_error": "On oxides and halides with a U in our tests, it told rightly whether a magnet has a net moment or is an antiferromagnet in 158 of 184, missed measured ordered moments by 0.3 μB on average, and gave an order to 10 of 11 that really have none."}, "notes": ["The moments are spins alone, and a site's is that within a sphere whose radius is about 0.4 of its atom's shortest bond.", "A label such as O2 counts that element's sites, in the structure's order.", "The polarisation is averaged over about 0.1 eV.", "A real form can lie above another if it is made at high pressure or temperature. DFT can also misrank two forms, as r²SCAN puts rutile above anatase, and hcp Co above bcc."], "caution": "Some of these results are doubtful; see the notes after them.", "values": {"magnetic_order": "ferromagnetic", "kind_of_order_is_decided_in_this_method": false, "net_moment_μB_per_formula_unit": 3.0, "magnetisation_T": 0.38, "site_moments_μB": {"Co": 2.51, "O2": 0.11}, "spin_polarisation_at_fermi_level_percent": 100, "whole_band_gap_of_the_insulating_spin_eV": 1.25, "list_of_orders": [{"order": "parallel spins", "energy_meV_per_magnetic_atom": 0}, {"order": "spins opposed in none of the Co–Co pairs at 3.88 Å and all at 6.69 Å", "energy_meV_per_magnetic_atom": 3.8}, {"order": "spins opposed in 1/4 of the Co–Co pairs at 3.88 Å and 1/4 at 6.69 Å", "energy_meV_per_magnetic_atom": 6.7}, {"order": "spins opposed in half of the Co–Co pairs at 3.88 Å and half at 6.69 Å", "energy_meV_per_magnetic_atom": 100}, {"order": "spins opposed in all of the Co–Co pairs at 3.88 Å and half at 6.69 Å", "energy_meV_per_magnetic_atom": 205}]}, "structure": {"cell": {"a": 3.884, "c": 12.195}, "sites": [["Sr", "4e", 0, 0, 0.3605], ["Co", "2a", 0, 0, 0], ["O", "4c", 0, 0.5, 0], ["O", "4e", 0, 0, 0.1549]], "relaxed_in": "r²SCAN+U (U = 2.3 eV on Co)", "starting_structure": "a calculated one from the Materials Project"}, "measured": ["The measured magnetic order is ferromagnetic, on films and polycrystals (quoted by Li et al., Scientific Reports, 2016).", "A real order can be non-collinear, or repeat over a longer distance than any of the few arrangements that are calculated."], "ground_state": {"method": "r²SCAN+U", "program": "dft", "energy_above_hull_meV_per_atom": 11}, "notes_on_the_results": {"notes": ["By their coarse meshes of k-points, the list's energies can be several meV off.", "One compound that might be among its lowest competing phases, Sr₅Co₄O₁₂ (from the Materials Project, space group P-3c1, with 126 atoms in its primitive cell), went uncalculated, so the energy above the hull may be too low.", "Another structure of this formula, one from the Materials Project in space group C2/m, lies 11 meV per atom below the crystal.", "The magnetic order is undecided, since the lowest states are too close to rank with confidence. One of them has opposed spins and no net moment, and the values are for another. The pairs that O bridges at over 140° are Co–O–Co at 3.88 Å (180°).", "This is the lowest state found from six collinear starts. The list's distances and energies, per Co, are from rougher runs with fewer k-points, on the structure relaxed from parallel spins. With the full k-points, and relaxed only where that promised a gain, the best other state lies 1.8 meV per Co higher. The list leaves out the state without moments, which lies at +745.", "The Co ions lie on a symmetry axis and, by a rough count from the net moment, may have their d level partly filled, and no run started from a Jahn–Teller distortion that alternates from ion to ion. So r²SCAN+U could have missed a gap that needs such a distortion, or an order of the orbitals or charges.", "The electrons with a U may settle in several states, and this is the lowest that a search found in this cell.", "It is a half-metal, with its gap in the minority spin.", "The crystal comes out as a metal with its U, which suits insulators: a U favours moments, and an order of charges or orbitals that would open a gap can be missed."]}}